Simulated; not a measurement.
{"reaction": "Ir(Me-amd)(cod) → Ir(cod) + Me-amd", "what": "Loss of Me-amd from (1,5-cyclooctadiene)(N,N'-dimethylacetamidinato)iridium as a radical, in the gas", "ligands": {"Me-amd": "N,N'-dimethylacetamidinato", "cod": "1,5-cyclooctadiene"}, "about": "Each species is calculated as one uncharged molecule in vacuum, in its lowest form found, whatever its form in a real solid, liquid or vapour. Molecules are chosen to fill series, and some have never been made.", "series": ["Loss of X from Ir(cod)X as a radical, in the gas"], "method": {"program": "The DFT code, in Gaussian basis sets, with all electrons and scalar relativity (X2C).", "structures": "Shapes, conformers and spins were searched with the learned potential OrbMol-v2. The lowest few of each spin were then relaxed in PBE0-D3(BJ), which also gave the harmonic vibrations. That used x2c-TZVPPall on C and H, and the energies' basis on other atoms.", "energies": "Single points on those structures, each with a search for lower electronic states, in x2c-TZVPPall (quadruple zeta from K on) with added diffuse functions, and with no counterpoise correction. Open shells are unrestricted, and so is a singlet where that lowers it. Each species has the spin that is lowest in ωB97M-V, which is the main method. ωB97M(2) is a double hybrid. Its second-order term can fail badly for a partly filled d shell, above all in the first row.", "CCSD(T)": "On restricted Hartree–Fock orbitals, in x2c-TZVPPall, plus MP2's change on going to x2c-QZVPPall with added diffuse functions. Hf to Hg instead have cc-pwCVTZ-PP and cc-pwCVQZ-PP, with core potentials. The valence is correlated, with any shells just under it, and the rest is frozen. It isn't extrapolated to a complete basis. Where CCSD(T)'s reference wasn't Hartree–Fock's lowest determinant, both runs of MP2 kept that reference, by maximum overlap. ", "thermal_terms": "An ideal gas at 1 bar, of rigid rotors with PBE0-D3(BJ)'s unscaled harmonic vibrations. The entropy of modes under about 100 cm⁻¹ is damped by Grimme's formula. Only one conformer counts, so entropies and free energies of floppy molecules are rough. All the methods share these terms, and the spin–orbit shift.", "charges_and_bond_orders": "Intrinsic charges and spin populations come from the DFT code's own form of intrinsic atomic orbitals, and bond orders are Wiberg–Mayer indices in similar orbitals.", "spin_orbit_coupling": "Its shift is that of self-consistent two-component PBE0, in a triple-zeta basis with spin–orbit core potentials on heavy atoms. A light degenerate radical has its first-order lowering instead, and a free F, Cl or Br atom has its hydride's shift plus that lowering (an atom's from the DFT code's built-in PBE atom)."}, "check_against_measurements": "This reaction counts as unchecked, as the check had too few cases like it. On 30 measured transition metals' bond enthalpies (nearly all to F, Cl or methyl, and none of them to Zr or Hf), ωB97M-V is off by a mean of 18 kJ/mol (4.8%), and passes the marks that were set beforehand.", "check_of_the_search": "Of 139 random reactions that were searched again, with 2.5 times the effort and other random starts, 0 of 263 species and 2 of 32 saddles came out over 4 kJ/mol lower. The largest fall in a barrier was 41 kJ/mol (13%). The reaction enthalpies moved by a mean of 0.1 kJ/mol (0.04%). That leaves out 1 whose repeat hadn't ended.", "doubts": ["Some of these results are doubtful; see the notes after them."], "products_less_reactants": {"enthalpy_at_298_K_kJ_per_mol": {"ωB97M-V": 459.6, "PBE0-D3(BJ)": 449.1, "r²SCAN-D4": 443.7, "ωB97M(2)": 487.3, "CCSD(T)": 469.9}, "agreement": "The 5 values agree on its sign. They span 44 kJ/mol, or 9% of ωB97M-V's.", "its_parts_kJ_per_mol": {"ωB97M-V electronic energy": 480.8, "spin–orbit shift": -5.1, "PBE0-D3(BJ) zero-point energy": -16.4, "heating to 298 K": 0.3}, "PBE0-D3(BJ)_entropy_at_298_K_J_per_mol_K": 201, "ωB97M-V_Gibbs_energy_at_1_bar_kJ_per_mol": {"298 K": 400, "500 K": 356, "700 K": 311}, "D3(BJ)_dispersion's_part_of_PBE0's_value_kJ_per_mol": 23.3}, "the_broken_bond_in_PBE0-D3(BJ)": {"ligand": "Me-amd", "binds": "by 2 of its 2 possible donor atoms", "distances_Å": {"Ir–N": [2.069, 2.073]}, "sum_of_those_bonds'_orders": 0.87, "ligand's_intrinsic_charge_e": -0.33, "ligand's_Bader_charge_e": -0.44, "electronic_energy_to_part_the_unrelaxed_fragments_kJ_per_mol": 517, "their_relaxation_afterwards_kJ_per_mol": {"the rest": -13, "the ligand": -33}}, "ceilings_on_the_rate": {"method": "A rough ceiling, as no path was searched: the equilibrium constant, times the rate at which the two products would rejoin if every collision of hard spheres 5 Å across did so, and at most kT/h. A barrier to rejoining, a change of spin or the need to line up makes the real rate lower, perhaps by powers of ten. It's the forward rate alone, in the high-pressure limit, so a small molecule at a reactor's pressure can be far slower, and a surface far faster. The rates aren't checked against measurements, and an error of 10 kJ/mol changes one 8-fold at 300 °C. The methods share their entropies, whose error can be tenfold too, and isn't in the spread.", "200 °C": {"log10_of_the_rate_per_s": {"ωB97M-V": -30.2, "PBE0-D3(BJ)": -29.1, "r²SCAN-D4": -28.5, "ωB97M(2)": -33.3, "CCSD(T)": -31.4}, "spread_across_methods_in_powers_of_ten": 4.8, "in_ωB97M-V": {"set_by": "the products' parting", "ΔH_kJ_per_mol": 459, "log10_of_the_prefactor_of_exp(−ΔH/RT)_per_s": 20.4}}, "300 °C": {"log10_of_the_rate_per_s": {"ωB97M-V": -21.3, "PBE0-D3(BJ)": -20.4, "r²SCAN-D4": -19.9, "ωB97M(2)": -23.8, "CCSD(T)": -22.3}, "spread_across_methods_in_powers_of_ten": 4.0, "in_ωB97M-V": {"set_by": "the products' parting", "ΔH_kJ_per_mol": 458, "log10_of_the_prefactor_of_exp(−ΔH/RT)_per_s": 20.4}}, "400 °C": {"log10_of_the_rate_per_s": {"ωB97M-V": -15.0, "PBE0-D3(BJ)": -14.2, "r²SCAN-D4": -13.8, "ωB97M(2)": -17.2, "CCSD(T)": -15.8}, "spread_across_methods_in_powers_of_ten": 3.4, "in_ωB97M-V": {"set_by": "the products' parting", "ΔH_kJ_per_mol": 457, "log10_of_the_prefactor_of_exp(−ΔH/RT)_per_s": 20.4}}}, "species": [{"species": "Ir(Me-amd)(cod)", "name": "(1,5-cyclooctadiene)(N,N'-dimethylacetamidinato)iridium", "formula": "C12H21IrN2", "spin": "singlet", "spins_tried": ["singlet", "triplet"], "starts_relaxed": {"by the learned potential": 54, "by DFT, until clearly higher": 2}, "in_PBE0-D3(BJ)": {"bonds_to_the_centre": [{"ligand": "Me-amd", "count": 1, "binds": "by 2 of its 2 possible donor atoms", "distances_Å": {"Ir–N": [2.069, 2.073]}, "sum_of_those_bonds'_orders": 0.87, "ligand's_intrinsic_charge_e": -0.33}, {"ligand": "cod", "count": 1, "binds": "by 4 of its 4 possible donor atoms", "distances_Å": {"Ir–C": [2.086, 2.09, 2.1, 2.105]}, "sum_of_those_bonds'_orders": 2.31, "ligand's_intrinsic_charge_e": -0.35}], "angles_degrees": {"N–Ir–N": [63], "N–Ir–cod": [148, 149]}, "centre's_charge_e": {"intrinsic": 0.67, "Bader": 0.71}, "dipole_moment_D": 2.66, "highest_filled_level_eV": -5.32, "orbital_gap_eV": 4.7, "zero_point_energy_kJ_per_mol": 825.4, "entropy_at_298_K_J_per_mol_K": 543, "strongest_harmonic_infrared_bands_[cm⁻¹,km/mol]": [[1272, 108], [1586, 208], [2992, 220], [3017, 108], [3063, 109]], "atoms_Å": "Ir 0.000 0.000 0.000; C 0.706 1.944 -2.558; N 0.532 1.618 -1.174; C 0.102 2.484 -0.266; C -0.143 3.929 -0.538; N -0.098 1.869 0.891; C -0.707 2.477 2.037; H 1.233 1.128 -3.053; H -0.245 2.089 -3.086; H 1.306 2.850 -2.696; H -0.393 4.473 0.369; H 0.740 4.382 -0.993; H -0.965 4.038 -1.250; H -0.669 1.773 2.868; H -1.760 2.739 1.878; H -0.176 3.380 2.357; C -1.704 -2.215 -1.081; C -1.842 -2.394 0.434; C -1.216 -1.235 1.186; C 0.116 -1.255 1.667; C 1.083 -2.391 1.457; C 1.133 -2.840 -0.008; C 0.824 -1.690 -0.946; C -0.472 -1.425 -1.448; H -1.715 -3.186 -1.592; H -2.569 -1.662 -1.456; H -1.387 -3.333 0.755; H -2.899 -2.469 0.698; H -1.922 -0.611 1.731; H 0.332 -0.648 2.545; H 0.847 -3.237 2.115; H 2.073 -2.037 1.756; H 2.123 -3.238 -0.235; H 0.433 -3.659 -0.184; H 1.663 -1.362 -1.556; H -0.533 -0.940 -2.421"}}, {"species": "Ir(cod)", "name": "(1,5-cyclooctadiene)iridium", "formula": "C8H12Ir", "spin": "doublet", "⟨S²⟩_in_ωB97M-V": 0.758, "spins_tried": ["doublet", "quartet"], "starts_relaxed": {"by the learned potential": 46, "by DFT, until clearly higher": 2}, "in_PBE0-D3(BJ)": {"bonds_to_the_centre": [{"ligand": "cod", "count": 1, "binds": "by 4 of its 4 possible donor atoms", "distances_Å": {"Ir–C": [2.071, 2.071, 2.076, 2.076]}, "sum_of_those_bonds'_orders": 2.64, "ligand's_intrinsic_charge_e": -0.36}], "centre's_charge_e": {"intrinsic": 0.36, "Bader": 0.21}, "centre's_intrinsic_spin_population": 0.77, "dipole_moment_D": 0.17, "highest_filled_level_eV": -4.31, "orbital_gap_eV": 2.79, "zero_point_energy_kJ_per_mol": 474.8, "entropy_at_298_K_J_per_mol_K": 383, "strongest_harmonic_infrared_bands_[cm⁻¹,km/mol]": [[387, 34], [3019, 80], [3063, 71], [3108, 66], [3117, 54]], "atoms_Å": "Ir 0.000 0.000 0.000; C 2.768 0.505 0.814; C 1.932 1.067 1.983; C 0.456 0.720 1.887; C -0.498 1.578 1.253; C -0.142 2.872 0.560; C 1.035 2.747 -0.432; C 1.162 1.361 -1.040; C 1.993 0.344 -0.472; H 3.146 -0.483 1.089; H 3.653 1.137 0.660; H 2.336 0.684 2.922; H 2.038 2.153 2.032; H 0.074 0.077 2.680; H -1.521 1.530 1.624; H 0.078 3.660 1.291; H -1.031 3.201 0.017; H 1.973 3.004 0.065; H 0.905 3.484 -1.226; H 1.001 1.306 -2.117; H 2.407 -0.391 -1.161"}}, {"species": "Me-amd", "name": "the neutral radical of the N,N'-dimethylacetamidinato ligand", "formula": "C4H9N2", "smiles": "C[N]C(C)=NC", "spin": "doublet", "⟨S²⟩_in_ωB97M-V": 0.786}], "notes_on_the_results": {"doubts": ["The DFT code warned of Me-amd in CCSD(T) (reference not lowest), so that method's value is less sure."]}, "run_times": ["search over shapes, conformers and spins, with the learned potential OrbMol-v2, 3 runs (15 to 36 atoms): 58 to 403 s each on 4 vCPUs (AMD EPYC).", "PBE0-D3(BJ) relaxations and vibrations, in the DFT code (36 atoms): 534 s on 16 vCPUs (AMD EPYC).", "single points in four functionals, with PBE0's charges and bond orders, in the DFT code (36 atoms): 303 s on 16 vCPUs (AMD EPYC).", "PBE0-D3(BJ) relaxations and vibrations, in the DFT code (21 atoms): 680 s on 8 vCPUs (AMD EPYC).", "single points in four functionals, with PBE0's charges and bond orders, in the DFT code (21 atoms): 420 s on 8 vCPUs (AMD EPYC).", "PBE0-D3(BJ) relaxations and vibrations, in the DFT code (15 atoms): 69 s on 4 vCPUs (AMD EPYC).", "single points in four functionals, with PBE0's charges and bond orders, in the DFT code (15 atoms): 68 s on 4 vCPUs (AMD EPYC).", "PBE0 single points without and with spin–orbit coupling, in the DFT code (36 atoms): 31 s on 16 vCPUs (AMD EPYC).", "CCSD(T) in a triple-zeta basis, and MP2 in a quadruple-zeta one, in the DFT code, 2 runs (21 to 36 atoms): 105 to 117 s each on one H200.", "PBE0 single points without and with spin–orbit coupling, in the DFT code (21 atoms): 120 s on 8 vCPUs (AMD EPYC).", "PBE0 single points without and with spin–orbit coupling, in the DFT code (15 atoms): 29 s on 4 vCPUs (AMD EPYC).", "CCSD(T) in a triple-zeta basis, and MP2 in a quadruple-zeta one, in the DFT code, 2 runs (15 atoms): 464 to 522 s each on 16 vCPUs (AMD EPYC).", "PBE0-D3(BJ) single points of the two unrelaxed fragments, in the DFT code (21 atoms): 21 s on 16 vCPUs (AMD EPYC)."]}